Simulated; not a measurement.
{"formula": "LiTlSn2Br6", "space_group": "R3", "property": "electric field gradients and quadrupole couplings", "method": {"name": "r²SCAN+rVV10", "program": "dft", "known_error": "In our tests on 74 crystals, 83 quadrupole couplings of various elements lay typically 10% from the measured ones, and within 25% four times in five, though small ones can be far off."}, "notes": ["The gradients are for atoms at rest. Vzz is the tensor's principal value of largest size. A coupling is the size of eQVzz/h, for the isotope's tabulated quadrupole moment Q (Stone, IAEA, INDC(NDS)-0833, 2021). A site's number counts its element's sites in the structure's order.", "Spin–orbit coupling is left out, which can move the gradients at and beside Tl and Sn. In our tests it moved some heavy elements' by next to nothing, and Bi's in Bi₂Se₃ by over half.", "We haven't compared a gradient at Tl with measurement, so the known error doesn't cover it.", "The remaining notes are on the crystal's structure and ground state.", "Without spin–orbit coupling, the gap in r²SCAN+rVV10 of a halide of Tl or Pb is typically about 10% too narrow.", "With spin–orbit coupling a gap in r²SCAN+rVV10 is usually too narrow, so it needn't be nearer the real one than the gap without."], "values": {"sites": {"Li": {"Vzz_1e21_V_per_m2": 0.0}, "Tl": {"Vzz_1e21_V_per_m2": 1.28, "asymmetry": 0.0}, "Sn1": {"Vzz_1e21_V_per_m2": -2.34, "asymmetry": 0.0}, "Sn2": {"Vzz_1e21_V_per_m2": -2.58, "asymmetry": 0.0}, "Br1": {"Vzz_1e21_V_per_m2": 19.1, "asymmetry": 0.52, "Vzz_axis": "towards a neighbouring Sn", "isotope": "79Br", "quadrupole_coupling_size_MHz": 142, "highest_NQR_line_MHz": 74.3}, "Br2": {"Vzz_1e21_V_per_m2": 20.0, "asymmetry": 0.37, "Vzz_axis": "towards a neighbouring Sn", "isotope": "79Br", "quadrupole_coupling_size_MHz": 150, "highest_NQR_line_MHz": 76.5}}}, "structure": {"cell": {"a": 7.321, "c": 21.119}, "sites": [["Li", "3a", 0, 0, 0], ["Tl", "3a", 0, 0, 0.4858], ["Sn", "3a", 0, 0, 0.189], ["Sn", "3a", 0, 0, 0.6717], ["Br", "9b", 0.0253, 0.3228, 0.9229], ["Br", "9b", 0.0533, 0.71, 0.7437]], "relaxed_in": "r²SCAN+rVV10", "starting_structure": "a calculated one from the Alexandria database"}, "ground_state": {"method": "r²SCAN+rVV10", "program": "dft", "energy_above_hull_meV_per_atom": 72, "magnetic_order": "none"}, "notes_on_the_results": {"notes": ["By Löwdin's projections, Br1's p orbital along the axis of Vzz holds 1.67 electrons, and the two across it 1.87 each on average; Br2's p orbital along the axis of Vzz holds 1.65 electrons, and the two across it 1.88 each on average. These counts move charge from anions to cations, so they compare only between sites with like neighbours, and to about 0.03 electron. In our tests such counts followed large changes of a gradient, but not always those of about 10%.", "At Li, Vzz is under 0.005 in size, and is counted as zero."]}, "run_times": {"this_property": ["r²SCAN+rVV10 single point with electric field gradients (10 atoms, 5×5×5 k-mesh): 48 s on 4 vCPUs (Intel Xeon).", "r²SCAN+rVV10 single point (10 atoms, 5×5×5 k-mesh): 52 s on 4 vCPUs (Intel Xeon).", "Together these used 6.7 vCPU-minutes."]}}